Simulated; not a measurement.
{"formula": "Hf4AlGeC2", "space_group": "P-6m2", "property": "plasma frequency and Fermi velocity", "method": {"name": "r²SCAN", "program": "The DFT code and BoltzTraP2 26.3.1", "known_error": "In our tests on 28 metals, its plasma frequencies missed the measured ones by 13% in the median and were mostly too high, most of all in the magnets Fe and FeSn, at 1.7 and 2.6 times the measured."}, "notes": ["BoltzTraP2 interpolated the bands from 320 irreducible k-points. The sums over the Fermi surface are at 300 K, without spin–orbit coupling. The plasma frequency is Drude's, unscreened. All electrons are taken to have one mean free path λ, which isn't calculated. Correlations that make electrons heavier are left out."], "values": {"plasma_frequency_eV": 4.25, "rms_fermi_velocity_1e5_m_per_s": 5.78, "resistivity_times_mean_free_path_1e-16_ohm_m2": 16.5, "lowest_plasma_frequency_eV": 3.25, "highest_plasma_frequency_eV": 4.66, "resistivity_times_mean_free_path_along_best_axis_1e-16_ohm_m2": 14.4, "resistivity_times_mean_free_path_along_worst_axis_1e-16_ohm_m2": 23.1}, "structure": {"cell": {"a": 3.279, "c": 13.901}, "sites": [["Hf", "2g", 0, 0, 0.3459], ["Hf", "2h", "1/3", "2/3", 0.1664], ["Al", "1a", 0, 0, 0], ["Ge", "1d", "1/3", "2/3", 0.5], ["C", "2i", "2/3", "1/3", 0.2569]], "relaxed_in": "r²SCAN", "starting_structure": "a calculated one from the Open Quantum Materials Database"}, "ground_state": {"method": "r²SCAN", "program": "dft", "energy_above_hull_meV_per_atom": 55, "magnetic_order": "none"}, "notes_on_the_results": {"notes": ["The plasma frequency is 4.66 eV in the ab plane and 3.25 along c, with a root mean square of 4.25. On their own k-mesh, these sums have 0.33 states per eV and atom at the Fermi level.", "The resistivity times λ is 14.4 × 10⁻¹⁶ Ω m² in the ab plane and 23.1 along c, with a harmonic mean of 16.5."]}, "run_times": {"this_property": ["r²SCAN single point with band energies, 2 runs (8 atoms, 432 k-points): 28 s (bands at 72 k-points) and 39 s (bands at 132 k-points) on 4 vCPUs (AMD EPYC).", "r²SCAN single point with band energies, 3 runs (8 atoms, 432 k-points, bands at 320 k-points): 14 to 19 s each on 16 vCPUs (AMD EPYC), summing to 51 s.", "BoltzTraP2, band interpolation and Boltzmann transport, 3 runs (8 atoms, 6 bands): from 7 s (72 irreducible k-points) to 11 s (320 irreducible k-points) on 4 vCPUs (Intel Xeon), summing to 26 s.", "Together these used 20 vCPU-minutes."]}}